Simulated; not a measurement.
{"formula": "Sr2TaVO6", "space_group": "I4/m", "property": "band gap", "method": {"name": "HSE06, without phonons or spin–orbit coupling, but for the values that name the coupling", "program": "dft", "known_error": "In our tests on seven magnetic oxides of Ti or V, HSE06's gap was 0.9 to 2.2 eV wider than the measured one."}, "notes": ["Whether the gap is direct is judged in the zone of the magnetic cell, which is twice as large as the crystal's primitive cell and folds its bands.", "HSE06 can hold up moments and open a false gap in a compound that is really a metal, as many with one d electron or a mixed valence are.", "That is with the moments along c, and is only an estimate, since a magnet's band edges may be other states in the two methods.", "The remaining notes are on the crystal's structure and ground state.", "r²SCAN+U can choose the wrong magnetic order, or give one to a crystal that really has none.", "With a U, an order of the d orbitals can distort a crystal far more than it really does."], "structure": {"cell": {"a": 5.548, "c": 8.092}, "sites": [["Sr", "4d", 0, 0.5, 0.25], ["Ta", "2a", 0, 0, 0], ["V", "2b", 0, 0, 0.5], ["O", "4e", 0, 0, 0.2447], ["O", "8h", 0.2141, 0.2861, 0]], "relaxed_in": "r²SCAN+U (U = 1 eV on V)", "starting_structure": "a calculated one from the Materials Project"}, "values": {"band_gap_eV": 2.06, "gap_type": "indirect", "least_direct_gap_eV": 2.12, "band_gap_with_spin_orbit_eV": 2.06, "sizes_of_the_largest_moments_within_atomic_spheres_μB": {"V": 1.49}}, "ground_state": {"method": "r²SCAN+U", "program": "dft", "energy_above_hull_meV_per_atom": 0, "band_gap_eV": 0.77, "band_gap_with_spin_orbit_eV": 0.77, "magnetic_order": "antiferromagnetic"}, "notes_on_the_results": {"notes": ["Spin–orbit coupling doesn't change the gap in r²SCAN+U on this structure, and so is taken not to change HSE06's.", "The remaining notes are on the crystal's structure and ground state.", "The crystal's relaxation began in space group I4/mmm with 10 atoms in the primitive cell, and didn't keep that symmetry."]}, "run_times": {"this_property": ["HSE06 single point with band energies (20 atoms, 36 k-points, bands at 9 k-points, spin-polarised): 38 s on 16 vCPUs (AMD EPYC)."]}}